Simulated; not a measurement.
{"formula": "Cs2TeI2Cl4", "space_group": "I4/mmm", "property": "band gap", "method": {"name": "HSE06, without phonons or spin–orbit coupling, but for the values that name the coupling", "program": "dft", "known_error": "In our tests on 150 semiconductors to which it gave 1 to 4 eV, HSE06 missed the measured gap by 0.3 eV on average, and was up to about 1 eV too narrow in ionic ones."}, "notes": ["The change that spin–orbit coupling makes to the gap is from HSE06 made self-consistent with it.", "In our tests on 16 gaps under 4 eV, HSE06 with the coupling was 0.2 eV narrower than measured on average, and it can be 1 eV narrower in an ionic crystal.", "Coordinates of k are in the reciprocal axes of the conventional cell."], "structure": {"cell": {"a": 7.935, "c": 10.222}, "sites": [["Cs", "4d", 0, 0.5, 0.25], ["Te", "2a", 0, 0, 0], ["I", "4e", 0, 0, 0.2868], ["Cl", "8h", 0.2278, 0.2278, 0]], "relaxed_in": "r²SCAN+rVV10", "starting_structure": "a calculated one, made by putting other elements into a structure from the Materials Project or the Crystallography Open Database and relaxing it with the learned potential PET-OMat"}, "values": {"band_gap_eV": 2.2, "gap_type": "indirect", "valence_top_at": "zone-boundary point k = (0, 0, 1)", "conduction_bottom_at": "zone-boundary point k = (0.5, 0, 0.5)", "least_direct_gap_eV": 2.45, "least_direct_gap_at": "zone-boundary point k = (0.5, 0, 0.5)", "band_gap_with_spin_orbit_eV": 2.08, "least_direct_gap_with_spin_orbit_eV": 2.27}, "ground_state": {"method": "r²SCAN+rVV10", "program": "dft", "energy_above_hull_meV_per_atom": 18, "band_gap_eV": 1.83, "band_gap_with_spin_orbit_eV": 1.72, "magnetic_order": "none"}, "notes_on_the_results": {"notes": ["The remaining notes are on the crystal's structure and ground state.", "The crystal's relaxation began in space group I4/m with 9 atoms in the primitive cell, and ended within 0.03 Å of the higher symmetry of space group I4/mmm."]}, "run_times": {"this_property": ["HSE06 single point with band energies, 2 runs (9 atoms): 11 s (16 k-points, bands at 2 k-points) and 25 s (3×3×3 k-mesh, bands at 3 k-points) on 16 vCPUs.", "HSE06+SOC single point with band energies (9 atoms, 16 k-points, bands at 2 k-points): 66 s on 16 vCPUs (AMD EPYC).", "Together these used 27 vCPU-minutes."]}}